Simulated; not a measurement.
{"property": "hyperfine couplings of a paramagnetic defect, as ESR and ENDOR would see them", "host": "rock-salt MgO", "formula": "MgO", "defect": "F on a site of O next to Ga on a site of Mg", "symbol": "F_O–Ga_Mg", "charge": 1, "spin_S": "1/2", "method": "Every coupling is calculated by DFT, and not measured, in the plane-wave PAW program VASP 6.6.1 (a patched build), with the tensors as in Szász, Hornos, Marsman and Gali (Phys. Rev. B 88, 075202). Each is under its method's name: the screened hybrid HSE06; DD-PBE0, an unscreened hybrid with a share of 1/ε∞ = 0.333 of exact exchange (with ε∞ from r²SCAN in our DFT code); the meta-GGA r²SCAN; or the GGA PBEsol. With less exact exchange a trapped carrier tends to spread further. The cell has 160 sites, on r²SCAN's lattice from our DFT code, with the Γ point alone, a cutoff of 405 eV and the PAW files F, Ga_d_GW, Mg_pv and O. The starting structure and the spin came from an earlier search over sites, shapes and spins, in r²SCAN and HSE06 in our DFT code. HSE06 relaxed it at that spin, aiming at forces under 0.05 eV/Å. Each method was then made self-consistent at that one structure and spin, from HSE06's orbitals. The contact term includes VASP's perturbative term for the core's polarisation at F and O, which VASP finds with a GGA's potential in every method. It leaves out the frozen core's polarisation at Ga and Mg. The calculation is scalar-relativistic, with no spin–orbit coupling, and so has no g shift and no orbital term. It has no vibrations either. Nuclear spins, moments and abundances are from EasySpin's table, after Stone (IAEA INDC(NDS)-0658 and 0650).", "lab_check": "For nuclei other than transition-metal guests' own, the method passed its check against 73 measured couplings of 45 centres: HSE06's median error in a coupling's size was 7%, with 65 within 30%. DD-PBE0's was 7%, r²SCAN's 10% and PBEsol's 19%. HSE06's median error in 16 measured quadrupole couplings' sizes was 8%, and 58 of 71 centres had the point group of their source's model. Signs weren't checked, and many of the measured values were read from abstracts or from others' tables. Another 8 measured centres have no finished calculation.", "known_error": "In tests in HSE06 on a few centres, the largest coupling of the atom with the most spin changed by up to 7% in a cell twice as large (5 centres, in SiC, AlN, Si₃N₄ and HfO₂), by up to 3% with a higher cutoff and finer grids (9 centres), and by under 1% when relaxed further (10). In the first two of those tests, weaker couplings changed by up to 11% and 6%. All of those were at the Γ point. For five more centres in smaller cells of InGaZnO₄, In₂O₃ and ZnO, three of them at a mean-value point, the higher cutoff and finer grids changed none by over 4%. In narrower gaps the spin reaches further, and the errors are larger: for Se⁺ in Si, in PBEsol, 512 sites on a mesh changed the nearest Si's coupling by about 20%, and a weaker one by over a factor of two. Each PAW file was tested on a few small radicals or free ions, against all-electron X2C in PySCF in the same functional, with the coupling's operator by our own code. Each isotope below has VASP's error in a for the worst test with s-like spin, and for the worst with pure p or d spin, whose a comes from polarisation alone, where there was such a test. Those errors are percentages of the all-electron HSE06 value, and a positive one lies on the side away from zero. With p or d spin, much of r²SCAN's and PBEsol's difference from HSE06 in a is this error in the core's treatment, so b and the atoms' spins compare the functionals more fairly. The field gradients weren't tested in that way. Quadrupole couplings of B, Zn, Ga, Ge and In may be somewhat off. Searching 61 defects again, with three times the random moves, found a lower state at 7 of their 183 stable charges (4%).", "definitions": "Couplings are for H = S·A·I, with the state's whole spin S, and include the sign of the isotope's magnetic moment. The isotropic part a is the contact term. The axial part b is half of the dipolar principal value of largest size, so an axial tensor has a + 2b along its axis and a − b across it. At g = 2, 28.0 MHz splits a line by 1 mT. Vzz is the electric field gradient's principal value of largest size, and η is |Vxx − Vyy|/|Vzz|. In the methods other than HSE06, b and Vzz are from the principal values whose axes lie nearest to HSE06's. An atom's spin is the net spin, in electrons, of all the space that is nearer to it than to any other atom, so a vacancy's is shared among its neighbours. The parts by angular momentum are those within its PAW sphere, which misses much of a diffuse orbital and can take in some of a neighbour's. Places are in Å from the defect's middle. They and the axes are in the Cartesian frame of the primitive cell below. A small v is a vacancy.", "notes": ["In the search this charge was never the lowest, at any Fermi level in the gap, so it would be seen only out of equilibrium, as after light or irradiation."], "structure_in_HSE06": {"in_words": "One F lies 0.31 Å from a 6-fold site of O, with 5 Mg at 1.95 to 2.21 Å. One Ga lies on a 6-fold site of Mg, with 5 O at 1.94 to 2.15 Å. Those two atoms are 2.55 Å apart.", "atoms_as_element_x_y_z_spin": ["F 0.00 0.00 -1.27 0.09", "Ga 0.00 0.00 1.27 0.41", "O 0.00 0.00 3.22 0.02", "Mg 0.00 0.00 -3.22 0.00", "O -2.14 0.00 1.17 0.09", "O 0.00 2.15 1.16 0.09", "O 0.00 -2.15 1.17 0.09", "O 2.15 0.00 1.17 0.09", "Mg -2.18 0.00 -0.96 0.01", "Mg 0.00 -2.18 -0.96 0.01", "Mg 2.18 0.00 -0.96 0.01", "Mg 0.00 2.18 -0.96 0.01", "O 2.10 0.00 -3.07 0.00", "O 0.00 -2.10 -3.07 0.00", "O -2.10 0.00 -3.07 0.00", "O 0.00 2.10 -3.07 0.00", "Mg -2.15 0.00 3.27 0.00", "Mg 2.15 0.00 3.27 0.00", "Mg 0.00 2.15 3.27 0.00", "Mg 0.00 -2.15 3.27 0.00"]}, "spin_on_all_atoms_by_element": {"HSE06": {"F": 0.09, "Ga": 0.41, "Mg": 0.08, "O": 0.41}, "DD-PBE0": {"F": 0.1, "Ga": 0.42, "Mg": 0.07, "O": 0.41}, "r²SCAN": {"F": 0.09, "Ga": 0.41, "Mg": 0.08, "O": 0.42}, "PBEsol": {"F": 0.08, "Ga": 0.36, "Mg": 0.12, "O": 0.44}}, "isotopes": {"⁶⁹Ga": {"I": "3/2", "γ/2π_MHz/T": 10.248, "Q_barn": 0.171, "natural_abundance_percent": 60.108, "tests_on_radicals": {"with s-like spin": {"all_electron_a_in_HSE06_MHz": 1783, "VASP's_error_percent": {"HSE06": -1, "r²SCAN": -3, "PBEsol": 0}}, "with pure p spin": {"all_electron_a_in_HSE06_MHz": -310, "VASP's_error_percent": {"HSE06": 22, "r²SCAN": 31, "PBEsol": 5}}, "VASP's_error_in_b_in_HSE06_percent": -2}}, "¹⁹F": {"I": "1/2", "γ/2π_MHz/T": 40.078, "natural_abundance_percent": 100.0, "tests_on_radicals": {"with s-like spin": {"all_electron_a_in_HSE06_MHz": 999, "VASP's_error_percent": {"HSE06": -1, "r²SCAN": 7, "PBEsol": 0}}, "with pure p spin": {"all_electron_a_in_HSE06_MHz": 153, "VASP's_error_percent": {"HSE06": 32, "r²SCAN": 205, "PBEsol": 59}}, "VASP's_error_in_b_in_HSE06_percent": 1}}, "¹⁷O": {"I": "5/2", "γ/2π_MHz/T": -5.774, "Q_barn": -0.0256, "natural_abundance_percent": 0.038, "tests_on_radicals": {"with s-like spin": {"all_electron_a_in_HSE06_MHz": -275, "VASP's_error_percent": {"HSE06": 3, "r²SCAN": 15, "PBEsol": 6}}, "with pure p spin": {"all_electron_a_in_HSE06_MHz": -58.8, "VASP's_error_percent": {"HSE06": 5, "r²SCAN": 69, "PBEsol": 19}}, "VASP's_error_in_b_in_HSE06_percent": 2}}, "²⁵Mg": {"I": "5/2", "γ/2π_MHz/T": -2.608, "Q_barn": 0.199, "natural_abundance_percent": 10.0, "tests_on_radicals": {"with s-like spin": {"all_electron_a_in_HSE06_MHz": -177, "VASP's_error_percent": {"HSE06": 0, "r²SCAN": -6, "PBEsol": 0}}, "VASP's_error_in_b_in_HSE06_percent": 1}}}, "about_the_shells": "No symmetry was imposed on the runs. The approximate point group has those of the crystal's operations that keep the nearby atoms within 0.07 Å (0.2 Å in a flexible network, if its bonds match), and the main spins and their couplings within 15%, in HSE06 or on a mesh if one was run. Spins and tensors are averaged over it, since the supercell and its k-point often have less symmetry than the defect. Where they split like nuclei by more than that, the group found is too low. A shell is the nuclei of one element that lie about as far from the defect's middle and whose principal values match within about 5% of the largest, by symmetry or by chance. Its values are their mean, and its place, neighbours and axis are those of one of them. Only the defect's own atoms, those with the most spin and the most strongly coupled are given, and none that lies nearly as close to the defect's image in the next cell. The values are for one frozen structure, whose spin can be gathered on fewer atoms than ESR finds. A real centre that hops or tunnels between like distortions shows their average, and one on another of the host's sites may differ.", "approximate_point_group": "C4v", "shells": [{"nucleus": "⁶⁹Ga", "count": 1, "role": "the defect's own and the one with the most spin in HSE06", "place_Å": "0.00 0.00 1.27", "neighbours": "5 O at 1.94 to 2.15 Å", "spin_on_each_atom": {"HSE06": 0.411, "DD-PBE0": 0.421, "r²SCAN": 0.414, "PBEsol": 0.356}, "spin_in_its_sphere_in_HSE06": {"s": 0.305, "p": 0.07, "d": 0.001}, "isotropic_a_MHz": {"HSE06": 6267, "DD-PBE0": 6420, "r²SCAN": 6282, "PBEsol": 5540}, "axial_b_MHz": {"HSE06": 45.8, "DD-PBE0": 49.0, "r²SCAN": 47.1, "PBEsol": 34.5}, "principal_values_in_HSE06_MHz": [6358, 6221, 6221], "axis_of_b_in_HSE06": "0.00 0.00 1.00", "quadrupole_coupling_eQVzz/h_MHz": {"HSE06": -23.1, "DD-PBE0": -25.2, "r²SCAN": -23.3, "PBEsol": -16.2}, "η_in_HSE06": 0.0}, {"nucleus": "¹⁹F", "count": 1, "role": "the defect's own", "place_Å": "0.00 0.00 -1.27", "from_the_nearest_atom_with_the_most_spin_Å": 2.55, "neighbours": "5 Mg at 1.95 to 2.21 Å", "spin_on_each_atom": {"HSE06": 0.092, "DD-PBE0": 0.095, "r²SCAN": 0.091, "PBEsol": 0.083}, "spin_in_its_sphere_in_HSE06": {"s": 0.01, "p": 0.029}, "isotropic_a_MHz": {"HSE06": 1023, "DD-PBE0": 1054, "r²SCAN": 1004, "PBEsol": 935}, "core's_part_of_a_in_HSE06_MHz": -30.6, "axial_b_MHz": {"HSE06": 76.1, "DD-PBE0": 79.3, "r²SCAN": 77.4, "PBEsol": 66.3}, "principal_values_in_HSE06_MHz": [1175, 947, 947], "axis_of_b_in_HSE06": "0.00 0.00 1.00"}, {"nucleus": "¹⁷O", "count": 4, "place_Å": "0.00 -2.15 1.17", "from_the_nearest_atom_with_the_most_spin_Å": 2.15, "neighbours": "5 Mg at 2.09 to 2.13 Å and 1 Ga at 2.15 Å", "spin_on_each_atom": {"HSE06": 0.086, "DD-PBE0": 0.087, "r²SCAN": 0.087, "PBEsol": 0.086}, "spin_in_its_sphere_in_HSE06": {"s": 0.012, "p": 0.061}, "isotropic_a_MHz": {"HSE06": -108, "DD-PBE0": -109, "r²SCAN": -109, "PBEsol": -102}, "core's_part_of_a_in_HSE06_MHz": 8.89, "axial_b_MHz": {"HSE06": -12.9, "DD-PBE0": -13.1, "r²SCAN": -13.0, "PBEsol": -12.1}, "principal_values_in_HSE06_MHz": [-133, -94.8, -94.8], "axis_of_b_in_HSE06": "0.00 0.97 -0.23", "quadrupole_coupling_eQVzz/h_MHz": {"HSE06": -1.49, "DD-PBE0": -1.46, "r²SCAN": -1.54, "PBEsol": -1.67}, "η_in_HSE06": 0.24}, {"nucleus": "¹⁷O", "count": 1, "place_Å": "0.00 0.00 3.22", "from_the_nearest_atom_with_the_most_spin_Å": 1.94, "neighbours": "1 Ga at 1.94 Å and 5 Mg at 2.15 Å", "spin_on_each_atom": {"HSE06": 0.021, "DD-PBE0": 0.02, "r²SCAN": 0.02, "PBEsol": 0.025}, "spin_in_its_sphere_in_HSE06": {"s": 0.003, "p": 0.015}, "isotropic_a_MHz": {"HSE06": -29.4, "DD-PBE0": -27.8, "r²SCAN": -27.8, "PBEsol": -35.6}, "core's_part_of_a_in_HSE06_MHz": 2.15, "axial_b_MHz": {"HSE06": -3.77, "DD-PBE0": -3.71, "r²SCAN": -3.53, "PBEsol": -3.79}, "principal_values_in_HSE06_MHz": [-36.9, -25.6, -25.6], "axis_of_b_in_HSE06": "0.00 0.00 1.00", "quadrupole_coupling_eQVzz/h_MHz": {"HSE06": -2.55, "DD-PBE0": -2.56, "r²SCAN": -2.54, "PBEsol": -2.53}, "η_in_HSE06": 0.0}, {"nucleus": "¹⁷O", "count": 4, "place_Å": "-2.07 -2.07 -0.95", "from_the_nearest_atom_with_the_most_spin_Å": 3.67, "neighbours": "6 Mg at 2.07 to 2.14 Å", "spin_on_each_atom": {"HSE06": 0.003, "DD-PBE0": 0.003, "r²SCAN": 0.003, "PBEsol": 0.003}, "spin_in_its_sphere_in_HSE06": {"s": 0.001, "p": 0.001}, "isotropic_a_MHz": {"HSE06": -4.78, "DD-PBE0": -4.35, "r²SCAN": -4.31, "PBEsol": -6.96}, "core's_part_of_a_in_HSE06_MHz": 0.14, "axial_b_MHz": {"HSE06": -0.51, "DD-PBE0": -0.52, "r²SCAN": -0.52, "PBEsol": -0.46}, "principal_values_in_HSE06_MHz": [-5.8, -4.27, -4.27], "axis_of_b_in_HSE06": "0.64 0.64 0.42", "quadrupole_coupling_eQVzz/h_MHz": {"HSE06": -0.32, "DD-PBE0": -0.32, "r²SCAN": -0.33, "PBEsol": -0.33}, "η_in_HSE06": 0.76}, {"nucleus": "²⁵Mg", "count": 4, "place_Å": "0.00 -4.24 1.15", "from_the_nearest_atom_with_the_most_spin_Å": 4.24, "neighbours": "6 O at 2.07 to 2.11 Å", "spin_on_each_atom": {"HSE06": 0.008, "DD-PBE0": 0.007, "r²SCAN": 0.008, "PBEsol": 0.009}, "spin_in_its_sphere_in_HSE06": {"s": 0.002, "p": 0.001, "d": 0.001}, "isotropic_a_MHz": {"HSE06": -4.72, "DD-PBE0": -4.32, "r²SCAN": -4.83, "PBEsol": -6.25}, "axial_b_MHz": {"HSE06": -0.31, "DD-PBE0": -0.31, "r²SCAN": -0.34, "PBEsol": -0.3}, "principal_values_in_HSE06_MHz": [-5.35, -4.41, -4.41], "axis_of_b_in_HSE06": "0.00 1.00 0.05", "quadrupole_coupling_eQVzz/h_MHz": {"HSE06": -0.74, "DD-PBE0": -0.78, "r²SCAN": -0.73, "PBEsol": -0.44}}, {"nucleus": "¹⁷O", "count": 4, "place_Å": "0.00 -4.22 3.25", "from_the_nearest_atom_with_the_most_spin_Å": 4.66, "neighbours": "6 Mg at 2.07 to 2.11 Å", "spin_on_each_atom": {"HSE06": 0.002, "DD-PBE0": 0.002, "r²SCAN": 0.003, "PBEsol": 0.003}, "spin_in_its_sphere_in_HSE06": {"p": 0.001}, "isotropic_a_MHz": {"HSE06": -3.95, "DD-PBE0": -3.47, "r²SCAN": -4.37, "PBEsol": -6.44}, "core's_part_of_a_in_HSE06_MHz": 0.15, "axial_b_MHz": {"HSE06": -0.35, "DD-PBE0": -0.34, "r²SCAN": -0.39, "PBEsol": -0.38}, "principal_values_in_HSE06_MHz": [-4.65, -3.61, -3.6], "axis_of_b_in_HSE06": "0.00 0.71 -0.70", "quadrupole_coupling_eQVzz/h_MHz": {"HSE06": 0.13, "DD-PBE0": 0.13, "r²SCAN": 0.12, "PBEsol": 0.1}, "η_in_HSE06": 0.04}, {"nucleus": "²⁵Mg", "count": 1, "place_Å": "0.00 0.00 -3.22", "from_the_nearest_atom_with_the_most_spin_Å": 4.49, "neighbours": "1 F at 1.95 Å and 5 O at 1.99 to 2.10 Å", "spin_on_each_atom": {"HSE06": 0.003, "DD-PBE0": 0.003, "r²SCAN": 0.004, "PBEsol": 0.004}, "spin_in_its_sphere_in_HSE06": {"s": 0.001, "p": 0.001}, "isotropic_a_MHz": {"HSE06": -2.76, "DD-PBE0": -2.52, "r²SCAN": -2.84, "PBEsol": -3.73}, "axial_b_MHz": {"HSE06": -0.21, "DD-PBE0": -0.21, "r²SCAN": -0.22, "PBEsol": -0.19}, "principal_values_in_HSE06_MHz": [-3.17, -2.55, -2.55], "axis_of_b_in_HSE06": "0.00 0.00 1.00", "quadrupole_coupling_eQVzz/h_MHz": {"HSE06": -3.2, "DD-PBE0": -3.19, "r²SCAN": -3.27, "PBEsol": -2.82}, "η_in_HSE06": 0.0}], "agreement_between_methods": {"about": "Each is against HSE06. The overlap is 1 − Σ|s − s′|/Σ(|s| + |s′|) over all atoms, and is 1 where their spins are the same. The counts and the mean are over the shells above that have a principal value of 5 MHz or more in HSE06, and the mean is of the changes' sizes, in the principal value whose axis lies nearest to that of HSE06's largest.", "DD-PBE0": {"overlap_of_the_atoms'_spins": 0.99, "shells_with_the_same_sign_of_a": "6 of 6", "same_strongest_shell": true, "mean_change_in_the_largest_principal_value_percent": 4}, "r²SCAN": {"overlap_of_the_atoms'_spins": 0.99, "shells_with_the_same_sign_of_a": "6 of 6", "same_strongest_shell": true, "mean_change_in_the_largest_principal_value_percent": 3}, "PBEsol": {"overlap_of_the_atoms'_spins": 0.93, "shells_with_the_same_sign_of_a": "6 of 6", "same_strongest_shell": true, "mean_change_in_the_largest_principal_value_percent": 18}}, "host_crystal": {"space_group": "Fm-3m", "primitive_cell_Å": ["2.1019 -2.1019 0.0000", "-2.1019 0.0000 -2.1019", "2.1019 2.1019 0.0000"], "supercell_matrix": [[1, 4, 5], [-1, -2, 3], [3, -2, -1]], "nearest_image_Å": 12.6}, "run_times": ["a rough start in PBEsol or PBEsol+U, an HSE06 relaxation, and the couplings in HSE06 and then in the three other methods, in VASP (160 atoms): 3,804 s on 16 vCPUs (Intel Xeon)."]}